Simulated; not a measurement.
{"formula": "Na5HgS3", "space_group": "C2/c", "property": "electric field gradients and quadrupole couplings", "method": {"name": "r²SCAN", "program": "dft", "known_error": "These runs use's own PAW data, which differ from the ground state's."}, "notes": ["The gradients are for atoms at rest. Vzz is the tensor's principal value of largest size. A coupling is the size of eQVzz/h, for the isotope's tabulated quadrupole moment Q (Stone, IAEA, INDC(NDS)-0833, 2021). A site's number counts its element's sites in the structure's order.", "Spin–orbit coupling is left out, which can move the gradients at and beside Hg. In our tests it moved some heavy elements' by next to nothing, and Bi's in Bi₂Se₃ by over half.", "We haven't compared a gradient at Hg with measurement, so the known error doesn't cover it."], "caution": "Some of these results are doubtful; see the notes after them.", "structure": {"cell": {"a": 14.707, "b": 6.562, "c": 9.273, "beta": 108.42}, "sites": [["Na", "4e", 0, 0.2626, 0.25], ["Na", "8f", 0.165, 0.2576, 0.5896], ["Na", "8f", 0.1654, 0.2487, 0.076], ["Hg", "4e", 0, 0.7702, 0.25], ["S", "4a", 0, 0, 0], ["S", "8f", 0.1716, 0.4877, 0.3363]], "relaxed_in": "r²SCAN", "starting_structure": "a calculated one from the Alexandria database"}, "values": {"sites": {"Na1": {"Vzz_1e21_V_per_m2": 0.46, "asymmetry": 0.82, "isotope": "23Na", "quadrupole_coupling_size_MHz": 1.16, "highest_NQR_line_MHz": 0.639}, "Na2": {"Vzz_1e21_V_per_m2": -0.29, "asymmetry": 0.18, "isotope": "23Na", "quadrupole_coupling_size_MHz": 0.717, "highest_NQR_line_MHz": 0.361}, "Na3": {"Vzz_1e21_V_per_m2": -0.18, "asymmetry": 0.6, "isotope": "23Na", "quadrupole_coupling_size_MHz": 0.448, "highest_NQR_line_MHz": 0.237}, "Hg": {"Vzz_1e21_V_per_m2": -10.5, "asymmetry": 0.71, "Vzz_axis": "along c", "isotope": "201Hg", "quadrupole_coupling_size_MHz": 98.1, "highest_NQR_line_MHz": 53.0}, "S1": {"Vzz_1e21_V_per_m2": 14.2, "asymmetry": 0.02, "isotope": "33S", "quadrupole_coupling_size_MHz": 23.9, "highest_NQR_line_MHz": 11.9}, "S2": {"Vzz_1e21_V_per_m2": 3.26, "asymmetry": 0.17, "isotope": "33S", "quadrupole_coupling_size_MHz": 5.47, "highest_NQR_line_MHz": 2.75}}}, "ground_state": {"method": "r²SCAN", "program": "dft", "energy_above_hull_meV_per_atom": 70, "magnetic_order": "none"}, "notes_on_the_results": {"notes": ["At Na1, Na2, Na3, S1 and S2, a coarser mesh of k-points may change the gradient by up to a quarter, or by 0.04 × 10²¹ V/m² where it is small.", "Where the asymmetry is near 1, Vzz's sign and axis say little.", "The remaining notes are on the crystal's structure and ground state.", "The ground state's bands, in r²SCAN, touch or overlap only slightly, and that functional can close a real gap."]}, "run_times": {"this_property": ["r²SCAN single point with electric field gradients (18 atoms, 480 k-points): 21 s on 16 vCPUs (AMD EPYC).", "r²SCAN single point with electric field gradients on a coarser k-mesh as a check (18 atoms, 240 k-points): 93 s on 4 vCPUs (Intel Xeon).", "Together these used 12 vCPU-minutes."]}}